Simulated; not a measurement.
{"material": "amorphous SiO₂/largely crystalline HfO₂ with an oxide layer of 50% Cs and 50% Hg", "family": "dipole layers between amorphous silica and largely crystalline hafnia", "design": {"dopant": "Hg", "codopant": "Cs", "share": 50}, "added_cations_1e14_per_cm2": {"Cs": 3.63, "Hg": 3.63}, "method": "Learned potentials made this structure. NEP89 quenched the two films, and PET-MAD relaxed them, and then, with every mass set to 25 u, melted the middle of the stack at 5000 K, held it at 3200 K for 4.5 ps, cooled it to 1400 K in 9 ps and then to 100 K, and relaxed it. r²SCAN at 500 eV (PAW, Γ point, dipole correction) then relaxed it for up to 12 steps, towards 0.12 eV/Å. Atoms tagged 0 stayed where the potentials put them, and those tagged 2 moved as one body. The undoped stacks' and crystalline oxides' values were calculated beforehand in the DFT code, with the same PAW files. A threshold shift is the vacuum step of a blank, which is the same stack with a layer of HfO₂, less this stack's.", "check_against_measurements": "This method missed its check: for six elements, differences between mean shifts were 0.32 V off, where 0.25 was allowed and predicting no change gives 0.44. That supports a large change's direction, and not its size. The other quantities are unchecked. No measured shift was compared for Cs. No measured shift was compared for Hg.", "limits": "There is no silicon channel, gate metal or fixed charge, and the layer was put at the interface by hand. The potentials have no explicit long-range electrostatics. PET-MAD's energies favour large dipoles more than r²SCAN's do, so it probably exaggerates differences between layers. The slab's free faces can set its gap. The melt's height is fixed by an assumed volume for each oxide, which the added thickness mostly repeats.", "note": "This is one small glass. Its step scatters from glass to glass by 0.6 to 1.2 V, depending on the layer, so only the mean of many is a prediction. A state's shares are as the DFT code divides it among the atoms, and another division would give other shares.", "zero_of_the_shifts": "The blank only adds HfO₂ to HfO₂, which should shift nothing, yet its vacuum step lies 0.26 ± 0.05 V from that of the stack with no layer, for an unknown cause. So the zero of these shifts is unsure by about that much, and those from the blank were mostly more negative than the measured ones.", "threshold_shift_of_all_cells_V": {"mean": -1.656, "standard_error": 0.107, "cells": 99, "mean_from_the_stack_with_no_layer": -1.392}, "left_out_of_the_mean_because": "the gap was under 0.2 eV", "r2SCAN": {"vacuum_step_hafnia_less_silica_eV": -0.966, "slab_gap_eV": 0.033, "highest_filled_state_shares": {"Si": 0.0, "O": 0.96, "Hf": 0.03, "Hg": 0.01, "Cs": 0.0}, "lowest_empty_state_shares": {"Si": 0.0, "O": 0.91, "Hf": 0.03, "Hg": 0.06, "Cs": 0.0}, "threshold_shift_V": -0.813, "largest_force_left_eV_per_angstrom": 0.109, "dopants": {"Cs": {"effective_coordination_number": 5.43, "oxygen_bond_angstrom": 3.118, "share_of_its_oxygens_on_Si": 0.57, "share_of_its_oxygens_on_Hf": 0.48}, "Hg": {"effective_coordination_number": 1.83, "oxygen_bond_angstrom": 2.086, "share_of_its_oxygens_on_Si": 0.0, "share_of_its_oxygens_on_Hf": 0.86}}, "Si_O_Si_bridges": 47, "oxygens_on_one_Si": 3, "O_O_bonds": 0}, "structure_from_the_learned_potentials": {"cell_angstrom": [10.5, 10.5, 30.0], "elements": "Si O O Si O O O O O O O O O O Si O O O O Si O Si O Si O O O Si O O Si O Si Si O O O O O Si O O Si Si Si Si Si O O O O O O Si Si O O O Si Si Si Si O O O O O O Si Si O O O O O Hf O O Hf Hf O O O Hf Hf O Hf O Hf O O Hf O O O O O O O O O O Hf Hf O Hf O Hf Hf Hf O O Hf O O O O O O O O Hf O O O O O O Hf O O Hf O Hf Hf O Hf O Hf Hf Hf O O O Hg Cs O O Cs Hg O O Hg Cs O O Cs Hg", "tags": "01100000110010110111111101010010011001101110101111100110110000110000011012222112121222122211122222122121112111112111221112112121122211112221212211111111111111", "positions_angstrom": [[5.218, 5.362, 8.069], [1.409, 6.345, 11.762], [8.152, 3.814, 9.371], [4.324, 3.213, 6.18], [1.137, 1.319, 5.996], [6.629, 0.207, 6.198], [0.399, 10.289, 8.15], [4.559, 6.758, 7.51], [2.419, 4.851, 9.828], [2.095, 1.224, 12.359], [2.836, 3.386, 5.538], [2.194, 7.564, 6.726], [0.876, 8.128, 9.959], [7.838, 1.337, 8.316], [1.759, 3.43, 9.354], [9.71, 5.968, 10.165], [4.456, 1.588, 6.309], [9.12, 9.294, 9.936], [6.185, 6.806, 11.8], [9.12, 1.52, 12.2], [5.359, 5.464, 9.648], [4.491, 9.733, 9.501], [3.657, 0.033, 10.611], [6.17, 2.634, 12.202], [0.028, 6.51, 5.577], [9.118, 1.724, 10.594], [10.154, 7.907, 7.731], [0.194, 7.017, 10.936], [5.563, 3.87, 5.304], [4.366, 4.037, 7.602], [1.403, 2.525, 13.068], [4.326, 9.26, 6.357], [7.028, 4.199, 6.006], [9.499, 4.683, 9.158], [9.786, 7.836, 12.015], [3.38, 8.829, 8.722], [7.637, 2.713, 6.214], [5.546, 8.811, 10.277], [4.517, 2.137, 12.034], [1.472, 2.885, 6.274], [3.934, 5.448, 11.892], [7.425, 9.038, 12.034], [5.901, 8.447, 11.856], [0.607, 7.782, 6.408], [2.433, 5.127, 11.434], [0.201, 0.11, 6.529], [8.93, 9.174, 11.572], [6.317, 4.245, 11.774], [7.689, 1.999, 12.769], [9.531, 10.448, 12.384], [4.94, 8.913, 12.983], [1.792, 2.91, 7.866], [9.182, 0.542, 6.217], [5.454, 5.487, 11.258], [7.848, 2.218, 9.692], [9.522, 5.233, 7.627], [2.59, 2.31, 10.12], [10.282, 2.379, 12.993], [10.381, 8.952, 8.963], [7.81, 1.194, 6.714], [5.103, 0.162, 6.75], [3.623, 8.076, 7.296], [0.182, 3.669, 9.598], [6.513, 2.06, 10.575], [5.194, 0.178, 8.358], [0.514, 9.245, 5.693], [6.644, 5.122, 7.301], [0.252, 3.848, 5.801], [9.777, 5.136, 6.04], [3.294, 1.432, 11.264], [1.81, 3.88, 12.243], [8.309, 4.967, 5.318], [2.335, 7.924, 16.6], [5.424, 8.473, 22.871], [5.426, 5.754, 22.687], [1.928, 7.009, 24.269], [1.927, 5.755, 22.687], [5.797, 2.99, 13.834], [9.0, 5.398, 20.544], [5.422, 1.753, 24.26], [7.117, 4.781, 21.108], [3.673, 0.46, 24.625], [7.144, 1.939, 21.135], [7.174, 9.591, 23.157], [0.175, 4.346, 23.175], [1.922, 3.228, 22.878], [1.89, 6.939, 20.64], [7.171, 2.9, 24.694], [8.921, 1.753, 24.263], [8.924, 3.232, 22.882], [9.881, 8.475, 18.225], [1.894, 3.452, 20.259], [2.413, 3.25, 18.322], [7.174, 8.155, 24.691], [1.918, 0.505, 22.674], [8.928, 5.759, 22.693], [8.921, 0.506, 22.674], [1.926, 8.475, 22.871], [7.168, 9.161, 21.008], [0.172, 2.9, 24.696], [5.423, 0.502, 22.673], [8.246, 5.359, 16.547], [3.674, 4.343, 23.167], [1.114, 9.172, 17.605], [5.344, 3.202, 19.459], [9.13, 8.734, 20.037], [3.676, 8.157, 24.69], [5.26, 5.24, 20.419], [4.108, 2.99, 14.817], [4.234, 3.473, 17.783], [3.963, 4.51, 15.973], [1.882, 5.504, 19.41], [5.425, 7.007, 24.27], [0.434, 10.068, 15.929], [4.335, 7.058, 20.487], [3.606, 4.398, 21.116], [7.171, 0.459, 24.63], [3.678, 5.712, 24.642], [1.678, 0.356, 18.446], [0.251, 4.414, 21.158], [8.956, 3.581, 19.481], [3.675, 9.592, 23.153], [5.445, 0.18, 19.278], [0.61, 1.859, 20.531], [7.175, 5.712, 24.647], [3.764, 9.743, 21.077], [8.925, 8.478, 22.879], [0.192, 9.689, 21.084], [5.28, 1.522, 20.645], [5.425, 3.227, 22.876], [0.182, 5.712, 24.65], [1.921, 1.753, 24.262], [5.835, 8.153, 18.219], [1.935, 0.154, 20.385], [5.425, 8.827, 20.085], [8.822, 0.237, 19.389], [0.176, 9.593, 23.155], [0.17, 0.458, 24.63], [8.927, 7.01, 24.275], [9.004, 1.773, 20.518], [7.174, 4.346, 23.172], [10.385, 7.065, 20.716], [3.672, 2.901, 24.691], [0.179, 8.156, 24.689], [8.581, 3.331, 17.157], [2.167, 8.926, 13.718], [4.579, 2.017, 16.418], [8.052, 6.93, 19.709], [8.314, 5.203, 13.679], [9.867, 1.171, 16.564], [2.085, 2.7, 14.5], [2.025, 8.528, 19.486], [3.753, 6.902, 17.59], [0.903, 5.214, 16.616], [4.938, 5.387, 18.379], [3.213, 1.836, 20.614], [6.343, 10.214, 16.174], [7.118, 6.7, 17.503]]}, "structure_after_r2SCAN": {"cell_angstrom": [10.5, 10.5, 30.0], "elements": "Si O O Si O O O O O O O O O O Si O O O O Si O Si O Si O O O Si O O Si O Si Si O O O O O Si O O Si Si Si Si Si O O O O O O Si Si O O O Si Si Si Si O O O O O O Si Si O O O O O Hf O O Hf Hf O O O Hf Hf O Hf O Hf O O Hf O O O O O O O O O O Hf Hf O Hf O Hf Hf Hf O O Hf O O O O O O O O Hf O O O O O O Hf O O Hf O Hf Hf O Hf O Hf Hf Hf O O O Hg Cs O O Cs Hg O O Hg Cs O O Cs Hg", "tags": "01100000110010110111111101010010011001101110101111100110110000110000011012222112121222122211122222122121112111112111221112112121122211112221212211111111111111", "positions_angstrom": [[5.218, 5.362, 8.069], [1.42, 6.382, 11.784], [8.163, 3.806, 9.38], [4.324, 3.213, 6.18], [1.137, 1.319, 5.996], [6.629, 0.207, 6.198], [0.399, 10.289, 8.15], [4.559, 6.758, 7.51], [2.365, 4.937, 9.798], [2.045, 1.249, 12.228], [2.836, 3.386, 5.538], [2.194, 7.564, 6.726], [0.878, 8.14, 9.965], [7.838, 1.337, 8.316], [1.79, 3.472, 9.338], [9.741, 5.948, 10.164], [4.456, 1.588, 6.309], [9.108, 9.278, 9.93], [6.148, 6.796, 11.808], [9.118, 1.489, 12.188], [5.339, 5.474, 9.646], [4.49, 9.737, 9.492], [3.667, 0.07, 10.586], [6.201, 2.634, 12.202], [0.028, 6.51, 5.577], [9.107, 1.703, 10.587], [10.154, 7.907, 7.731], [0.2, 7.015, 10.929], [5.563, 3.87, 5.304], [4.366, 4.037, 7.602], [1.386, 2.524, 13.007], [4.326, 9.26, 6.357], [7.028, 4.199, 6.006], [9.518, 4.663, 9.154], [9.775, 7.816, 12.008], [3.38, 8.829, 8.722], [7.637, 2.713, 6.214], [5.529, 8.814, 10.289], [4.528, 2.078, 12.154], [1.472, 2.885, 6.274], [3.921, 5.399, 11.885], [7.422, 9.011, 12.036], [5.898, 8.434, 11.851], [0.607, 7.782, 6.408], [2.408, 5.144, 11.418], [0.201, 0.11, 6.529], [8.923, 9.151, 11.562], [6.325, 4.235, 11.726], [7.682, 1.941, 12.754], [9.529, 10.419, 12.383], [4.958, 8.907, 13.002], [1.792, 2.91, 7.866], [9.182, 0.542, 6.217], [5.439, 5.47, 11.251], [7.838, 2.213, 9.69], [9.522, 5.233, 7.627], [2.766, 2.456, 10.103], [10.266, 2.358, 12.984], [10.381, 8.952, 8.963], [7.81, 1.194, 6.714], [5.103, 0.162, 6.75], [3.623, 8.076, 7.296], [0.2, 3.639, 9.595], [6.493, 2.052, 10.57], [5.194, 0.178, 8.358], [0.514, 9.245, 5.693], [6.644, 5.122, 7.301], [0.252, 3.848, 5.801], [9.777, 5.136, 6.04], [3.326, 1.471, 11.24], [1.744, 3.901, 12.202], [8.309, 4.967, 5.318], [2.617, 7.622, 16.506], [5.634, 7.992, 22.84], [5.636, 5.273, 22.656], [2.138, 6.528, 24.237], [2.137, 5.274, 22.656], [5.885, 3.074, 13.822], [9.206, 4.938, 20.54], [5.632, 1.272, 24.229], [7.328, 4.343, 21.047], [3.882, -0.021, 24.594], [7.381, 1.521, 21.135], [7.383, 9.11, 23.126], [0.385, 3.865, 23.143], [2.132, 2.747, 22.847], [2.179, 6.495, 20.667], [7.381, 2.419, 24.663], [9.131, 1.272, 24.232], [9.134, 2.75, 22.85], [10.175, 8.031, 18.227], [2.143, 2.998, 20.207], [2.651, 2.798, 18.3], [7.383, 7.674, 24.659], [2.128, 0.024, 22.642], [9.138, 5.278, 22.662], [9.131, 0.025, 22.643], [2.136, 7.994, 22.839], [7.398, 8.62, 20.956], [0.382, 2.419, 24.665], [5.632, 0.021, 22.642], [8.424, 4.944, 16.585], [3.884, 3.862, 23.136], [1.381, 8.782, 17.564], [5.548, 2.778, 19.392], [9.366, 8.229, 20.022], [3.886, 7.676, 24.658], [5.461, 4.786, 20.367], [4.177, 2.787, 14.699], [4.441, 3.054, 17.688], [4.051, 4.199, 15.988], [2.067, 5.072, 19.426], [5.635, 6.526, 24.238], [0.499, 9.677, 16.005], [4.524, 6.608, 20.452], [3.82, 3.947, 21.078], [7.381, -0.022, 24.598], [3.888, 5.231, 24.61], [2.001, -0.072, 18.444], [0.454, 3.938, 21.086], [9.24, 3.076, 19.522], [3.885, 9.11, 23.122], [5.634, -0.238, 19.339], [0.839, 1.418, 20.524], [7.385, 5.231, 24.616], [3.917, 9.22, 21.043], [9.135, 7.997, 22.848], [0.405, 9.246, 21.047], [5.507, 1.152, 20.642], [5.635, 2.746, 22.844], [0.392, 5.232, 24.619], [2.131, 1.272, 24.23], [6.048, 7.765, 18.201], [2.169, -0.294, 20.392], [5.631, 8.391, 20.056], [9.037, -0.266, 19.432], [0.386, 9.112, 23.124], [0.38, -0.023, 24.599], [9.137, 6.529, 24.244], [9.238, 1.252, 20.584], [7.384, 3.864, 23.141], [10.638, 6.64, 20.793], [3.882, 2.42, 24.659], [0.389, 7.675, 24.658], [8.626, 2.926, 17.172], [2.153, 8.927, 13.603], [4.689, 1.687, 16.219], [8.375, 6.428, 19.574], [8.282, 5.186, 13.689], [9.816, 0.706, 16.642], [2.109, 2.631, 14.423], [2.202, 8.063, 19.454], [3.952, 6.465, 17.475], [1.037, 4.836, 16.566], [5.114, 4.975, 18.333], [3.433, 1.388, 20.634], [6.046, 9.64, 15.805], [7.286, 6.326, 17.458]]}, "run_times": ["melt and quench of 2 cells with the learned potential PET-MAD, 64 runs (158 atoms): 2,548 to 8,130 s each on 4 vCPUs (AMD EPYC, Intel Xeon).", "r²SCAN relaxation, 119 runs (158 atoms): 164 to 1,508 s each on 16 vCPUs (AMD EPYC, Intel Xeon).", "HSE06 single point, 3 runs (158 atoms): 474 to 675 s each on 16 vCPUs (AMD EPYC)."]}